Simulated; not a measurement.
{"formula": "Cu3(CO3)2(OH)2", "space_group": "P2_1/c", "property": "effective masses", "method": {"name": "r²SCAN without spin–orbit coupling or phonons, as the bare bands' conductivity masses, averaged over each edge's carriers at 300 K", "program": "The DFT code and BoltzTraP2 26.3.1", "known_error": "We have no test on magnets or on bands as narrow as its electrons' and holes', whose masses depend strongly on the functional, and whose real carriers often hop as small polarons."}, "notes": ["A carrier's mass is the harmonic mean over directions.", "The distance to the next band is the least at one k-point, among the states within 0.1 eV of the edge.", "A density-of-states mass is that of one band with both spins which would hold as many carriers.", "The moments are held in their order, which a real crystal may have lost at 300 K. Another order, even of nearly the same energy, can halve or double a heavy mass.", "Values are capped at 50 mₑ. A heavier mass is only rough, and the interpolation's noise can make it far too light.", "Coordinates of k are in the reciprocal axes of the conventional cell.", "The remaining notes are on the crystal's structure and ground state.", "r²SCAN can choose the wrong magnetic order, or give one to a crystal that really has none."], "caution": "Some of these results are doubtful; see the notes after them.", "structure": {"cell": {"a": 4.998, "b": 5.87, "c": 10.381, "beta": 92.6}, "sites": [["Cu", "2a", 0, 0, 0], ["Cu", "4e", 0.2528, -0.0003, 0.5838], ["H", "4e", 0.1786, 0.7003, 0.8718], ["C", "4e", 0.3315, 0.1946, 0.8185], ["O", "4e", 0.07, 0.6878, 0.9471], ["O", "4e", 0.1071, 0.0917, 0.8317], ["O", "4e", 0.433, 0.1996, 0.7077], ["O", "4e", 0.4505, 0.2103, 0.4168]], "relaxed_in": "r²SCAN", "starting_structure": "a measured one from the Crystallography Open Database"}, "values": {"electron_mass_mₑ": 9.6, "electron_masses_by_direction_mₑ": {"along b": 5.0, "along a": 10, "normal to the ab plane": "over 50"}, "electron_density_of_states_mass_mₑ": 7.5, "effective_density_of_conduction_states_at_300_K_per_cm3": 5.2e+20, "conduction_bottom_at": "near k = (0.5, 0.43, −0.5)", "distance_to_the_next_conduction_band_of_its_spin_eV": 0.0, "distance_to_the_conduction_bottom_of_the_other_spin_eV": 0.15, "hole_mass_mₑ": 9.7, "hole_masses_by_direction_mₑ": {"along b": 5.9, "at 27° from [10−1]": 12, "at 12° from [101]": 18}, "hole_density_of_states_mass_mₑ": 10, "effective_density_of_valence_states_at_300_K_per_cm3": 8.5e+20, "valence_top_at": "near k = (0.39, 0.39, 0.36)", "distance_to_the_next_valence_band_of_its_spin_eV": 0.0, "distance_to_the_valence_top_of_the_other_spin_eV": 0.09}, "ground_state": {"method": "r²SCAN", "program": "dft", "energy_above_hull_meV_per_atom": 0, "magnetic_order": "ferrimagnetic", "kind_of_order_is_decided_in_this_method": false}, "notes_on_the_results": {"notes": ["Electrons, whose edge lies at a point near k = (0.5, 0.43, −0.5): 4.96 mₑ along b, 10.0 along a and 99 normal to the ab plane, with a harmonic mean of 9.63. Their density-of-states mass, that of one band with both spins which would hold as many carriers as all their valleys do, is 7.52 mₑ. At the edge's own wavevector, the next band of its spin lies 0.02 eV higher. Among the states within 0.1 eV of the edge, that vertical distance falls to zero. The other spin's edge lies about 0.15 eV higher.", "HSE06 puts the valence top at zone-boundary point k = (0, 0, 0.5), so the holes' masses may differ from these.", "The gap of these bands, 1.41 eV, is well under HSE06's, 3.85, but HSE06 can overstate the gaps of such compounds, so either may be the nearer.", "The remaining notes are on the crystal's structure and ground state.", "The magnetic order is undecided, since the lowest states are too close to rank with confidence.", "The gap depends on the order: in r²SCAN and on the same k-points, another state, with opposed spins and no net moment, has a gap that is 0.10 eV wider.", "In its magnetic order, a distortion shifts atoms by up to 0.01 Å, which is averaged out in the structure that is given.", "Without a U, the gap in r²SCAN of a compound with moments on an open d shell can be several times too narrow."]}, "run_times": {"this_property": ["r²SCAN single point with band energies, 7 runs (30 atoms, 128 k-points, spin-polarised): from 40 s (bands at 2 k-points) to 3.1 min (bands at 320 k-points) on 16 vCPUs (AMD EPYC), summing to 13 min.", "BoltzTraP2, band interpolation and Boltzmann transport (30 atoms, 13 bands, 579 irreducible k-points): 27 s on 4 vCPUs (Intel Xeon).", "Together these used 3.4 vCPU-hours."]}}